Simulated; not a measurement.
{"formula": "RhF3", "space_group": "R-3c", "property": "Seebeck coefficient against doping and temperature", "of": {"carriers": "electrons"}, "method": {"name": "Boltzmann equation at a constant relaxation time, on HSE06's bands with spin–orbit coupling, as our own script fitted them to its levels and r²SCAN's", "program": "The DFT code and BoltzTraP2 26.3.1"}, "notes": ["BoltzTraP2 interpolated the bands from 202 k-points that symmetry leaves distinct, and misses further points near the edges by about 2 meV.", "Each mass is that of one parabolic band with as many electrons and the same conductivity or Seebeck coefficient.", "The values without an axis are for grains of all orientations side by side.", "While one sign of carrier conducts, the coefficient depends on how the relaxation time changes with energy, and not on its length. The second set of values has scattering in proportion to the density of states, which in doped crystals missed measurements by more, nearly always falling short, and sometimes had the wrong sign.", "Doping only moves the Fermi level in the static crystal's bands, which is crude at 10²¹ per cm³. Phonon drag and polarons are left out, and whether the crystal can be so doped or so heated isn't calculated.", "The remaining notes are on the crystal's structure and ground state.", "In our tests on compounds of Rh, Ir, Pd, Pt or Au with oxygen or a halogen, the gap in r²SCAN was typically 30 to 50% narrower than HSE06's, which may itself be too wide."], "caution": "Some of these results are doubtful; see the notes after them.", "structure": {"cell": {"a": 4.884, "c": 13.603}, "sites": [["Rh", "6b", 0, 0, 0], ["F", "18e", 0.3344, 0, 0.25]], "relaxed_in": "r²SCAN", "starting_structure": "a measured one from the Crystallography Open Database"}, "values": {"net_doping_per_cm3": [1e+18, 1e+19, 1e+20, 1e+21], "seebeck_coefficient_microvolt_per_K": {"300 K": [-737, -539, -342, -162], "600 K": [-821, -623, -425, -231], "900 K": [-859, -661, -462, -265]}, "seebeck_coefficient_with_scattering_by_density_of_states_microvolt_per_K": {"300 K": [-672, -474, -280, -114], "600 K": [-783, -585, -388, -204], "900 K": [-839, -641, -443, -251]}, "seebeck_coefficient_by_axis_microvolt_per_K": {"a": {"300 K": [-734, -536, -340, -159], "600 K": [-819, -621, -423, -229], "900 K": [-857, -659, -461, -264]}, "c": {"300 K": [-741, -543, -347, -166], "600 K": [-825, -627, -429, -234], "900 K": [-862, -664, -466, -268]}}, "conductivity_over_relaxation_time_1e18_per_ohm_m_s": {"300 K": [0.013, 0.13, 1.3, 13], "600 K": [0.012, 0.12, 1.2, 12], "900 K": [0.011, 0.11, 1.1, 11]}, "conductivity_over_relaxation_time_by_axis_1e18_per_ohm_m_s": {"a": {"300 K": [0.013, 0.13, 1.3, 13], "600 K": [0.012, 0.12, 1.2, 11], "900 K": [0.011, 0.11, 1.1, 11]}, "c": {"300 K": [0.013, 0.13, 1.3, 13], "600 K": [0.012, 0.12, 1.2, 12], "900 K": [0.011, 0.11, 1.1, 11]}}, "fermi_level_above_the_conduction_band_bottom_eV": {"300 K": [-0.15, -0.1, -0.03, 0.04], "600 K": [-0.37, -0.25, -0.13, 0.0], "900 K": [-0.6, -0.42, -0.24, -0.05]}, "conductivity_mass_in_electron_masses": {"300 K": [2.1, 2.1, 2.1, 2.2], "600 K": [2.4, 2.4, 2.4, 2.4], "900 K": [2.5, 2.5, 2.5, 2.6]}, "seebeck_mass_in_electron_masses": {"300 K": [6.6, 6.6, 6.6, 6.8], "600 K": [6.3, 6.3, 6.3, 6.3], "900 K": [5.7, 5.7, 5.6, 5.5]}, "highest_power_factor_over_relaxation_time_1e10_W_per_m_K2_s": {"300 K": 33, "600 K": 62, "900 K": 76}, "doping_at_that_power_factor_per_cm3": {"300 K": 1e+21, "600 K": 1e+21, "900 K": 1e+21}, "seebeck_coefficient_at_that_power_factor_microvolt_per_K": {"300 K": -162, "600 K": -231, "900 K": -265}, "gap_of_these_bands_eV": 3.12}, "ground_state": {"method": "r²SCAN", "program": "dft", "energy_above_hull_meV_per_atom": 0, "magnetic_order": "none"}, "notes_on_the_results": {"notes": ["The bands are r²SCAN's, corrected by a fit to HSE06's own levels at 49 k-points. Near the edges the fit misses a point that is left out of it by about 3 meV, on average.", "The bands have a gap of 3.12 eV, against a gap of 1.36 eV in r²SCAN with spin–orbit coupling.", "Within 0.3 eV of their bottom, the conduction bands have minima at the zone-boundary point k = (0, 0.5, 1) (3 valleys) and at Γ (one valley, 0.13 eV higher). Here k is in the reciprocal axes of the conventional cell. Valleys with a barrier of under 15 meV between them count as one.", "The highest power factor is sought among the dopings of 10¹⁷ to 10²¹ per cm³ that give the coefficient the carriers' own sign, and leave the Fermi level within 0.5 eV of the gap. At 300, 600 and 900 K it is still rising at one of those limits."], "on_the_method": {"known_error": "In our only tests with gaps over 1 eV in r²SCAN, on three oxides and TiCoSb, whose gaps reach 2.2 eV, it fell short of all 14 measured coefficients, typically by a third."}}, "run_times": {"this_property": ["r²SCAN+SOC single point with band energies, 3 runs (8 atoms, 100 k-points): from 10 s (bands at 49 k-points) to 13 s (bands at 99 k-points) on 16 vCPUs (AMD EPYC), summing to 34 s.", "r²SCAN+SOC single point with band energies, 2 runs (8 atoms, 100 k-points): 8 s (bands at 13 k-points) and 11 s (bands at 33 k-points) on 4 vCPUs (AMD EPYC).", "Gaussian-process model of a hybrid's correction to the bands, 3 runs: 1 to 2 s each on 4 vCPUs (AMD EPYC), summing to 4 s.", "HSE06+SOC single point with band energies, 2 runs (8 atoms, 4×4×4 k-mesh, light settings): 54 s (bands at 16 k-points) and 57 s (bands at 20 k-points) on 16 vCPUs (AMD EPYC).", "BoltzTraP2, band interpolation and Boltzmann transport (8 atoms, 9 bands, 202 irreducible k-points): 7 s on 4 vCPUs (AMD EPYC).", "BoltzTraP2, band interpolation and search for valleys (8 atoms, 9 bands, 202 irreducible k-points): 2 s on 4 vCPUs (AMD EPYC).", "Together these used 41 vCPU-minutes."]}}